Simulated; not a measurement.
{"material": "HfO2 with Ba on 9.38% of the cation sites and compensating vacancies on 4.69% of the O sites, stress-free", "series": ["Fluorite oxides with 3 Ba on cation sites and 3 anion vacancies, in a cell of 32 formula units, stress-free: the host changes", "HfO2 with 3 X on cation sites and 3 anion vacancies, in a cell of 32 formula units, stress-free: the element X changes", "HfO2 with n Ba on cation sites and n anion vacancies, in a cell of 32 formula units, stress-free: the number n changes"], "method": "Plane-wave PAW DFT in our DFT code, with static nuclei, in a neutral periodic cell of 32 formula units, Hf29Ba3O61. Structures were searched with the learned potential PET-MAD, which also proposed the steps, and relaxed on r²SCAN+rVV10's forces at the k-point (¼, ¼, ¼). Values in r²SCAN, PBEsol and LDA are each relaxed again in that functional, on its own lattice, and HSE06's are single points on the r²SCAN+rVV10 structures. Energies, gaps and charges are taken on four k-points that include Γ, after a search for lower electronic states, which also tries spin in the main method, and in the others if the gap is narrow. A gap is between the last filled and the first empty level there, a defect's included. The smooth cutoff is centred at 570 eV, or 510 eV in HSE06. The cell's edges are free and its angles held. The polar phase's long axis is a, its polar and spacer layers alternate along b, and its polar axis is c. Space groups are those of the pure oxides. The starting state was tested for a plateau by relaxing its atoms further, towards 0.001 eV/Å, and then its cell if they moved, and any fall of over 0.5 meV per formula unit was kept. The reversed states and any minimum on a route weren't tested so. The cations are in one fixed quasi-random arrangement. Coordinations are Hoppe's effective ones, with their weighted bond lengths. The dopants' and vacancies' sites aren't searched again in the reversed state, so it can differ in energy. Uniform reversal is a climbing elastic band on which the rows of anions along c are held in step, as is the ions' net shift along a and b. The atoms are otherwise free. A barrier is its top over the starting state. That top wasn't tested for a second unstable direction, so a lower way may lie beside it. The polarisation is half the charge that a reversal moves along c, by Berry phases. Those phases, and the images' and the reversed state's energies, are at (¼, ¼, ¼). The steepest slope is the field along c at which the band's own path would run downhill throughout. Nothing is relaxed in a field, so it only estimates the intrinsic coercive field. Real films switch by nuclei and moving walls, at lower fields. The free path holds no atoms, and its barrier depends on the cell's size. It was searched with PET-MAD, on which its way between the saddles rests. The other methods have only the saddle that is highest in the main one.", "known_errors": ["The checks against measurements give mean differences, for r²SCAN+rVV10 unless another method is named. Our marks were set beforehand. A value's is in brackets, and changes between compositions or stresses have to be within 50% of their size, with 80% going the right way.", "The polarisation by the tetragonal route, against spontaneous ones inferred from Y-doped HfO2 films: 12% off on 3 values (mark 20%). This met our marks.", "That polarisation, against √3 times the remanent one of (111) HfO2 films with Ce, Y or Zr: 2.1 times as large on 5 values (mark 20%); the changes are 46% off; 2 of 2 go the right way. This missed our marks. A remanent value counts only the part of a film that is polar and switches.", "The steepest slope of a uniform reversal's energy against its polarisation, on the route where it's least, against the coercive fields along c of (111) HfO2 films with Ce, Y or Zr: 7.7 times as large on 5 values (mark 50%). This missed our marks. Films switch by nuclei and moving walls.", "Barriers have no measured values. Other dopants weren't checked, nor the effects of vacancies or strain.", "VASP's r²SCAN+rVV10 differs by 4% on 22 barriers (of 74 meV per formula unit on average).", "In undoped crystals, on 24 barriers (of 106 meV per formula unit on average), the differences from the RPA are 5% for r²SCAN+rVV10, 7% for r²SCAN, 5% for PBEsol, 9% for LDA and 12% for HSE06.", "The free path is searched twice, the second time harder, and the lower sound one is kept. ", "Our DFT code warns that the Berry phases' mesh is coarse, but 2×2×4 k-points changed 15 polarisations by 0.3% at most.", "Another quasi-random arrangement of the dopants changed 48 uniform barriers by 11% on average, and 37 meV per formula unit at most."], "doubts": ["Some of these results are doubtful; see the notes after them."], "starting_state": {"r²SCAN+rVV10": {"a_b_c_A": [5.281, 5.05, 5.133], "volume_per_cation_site_A3": 34.22, "by_element": {"Ba": {"coordination": 6.1, "bond_A": 2.547, "bader_charge_e": 1.52}, "Hf": {"coordination": 6.4, "bond_A": 2.125, "bader_charge_e": 2.71}, "O": {"coordination": 3.2, "bond_A": 2.13, "bader_charge_e": -1.36}}, "mean_anion_shifts_from_fluorite_A": {"tetragonal_along_a": 0.344, "polar_along_c": 0.283, "antipolar_along_c": 0.301}}, "gap_eV": {"r²SCAN+rVV10": 3.97, "HSE06": 5.06}}, "uniform_reversal": {"by the tetragonal structure": {"motion": "The threefold oxygens go back through their fluorite sites, and the same layers end polar.", "barrier_meV_per_formula_unit": {"r²SCAN+rVV10": 68.7, "r²SCAN": 64.6, "PBEsol": 55.3, "LDA": 56.3, "HSE06": 53.5}, "polarisation_uC_per_cm2": {"r²SCAN+rVV10": 39.8, "r²SCAN": 38.1, "PBEsol": 39.5, "LDA": 40.2}, "steepest_slope_as_a_field_there_and_back_MV_per_cm": {"r²SCAN+rVV10": [34.9, 18.2], "r²SCAN": [23.3, 21.0], "PBEsol": [26.1, 17.8], "LDA": [36.8, 16.3]}, "reversed_state's_energy_meV_per_formula_unit": {"r²SCAN+rVV10": 58.7, "r²SCAN": 52.9, "PBEsol": 47.2, "LDA": 51.3}, "r²SCAN+rVV10": {"tetragonal_minimum": "none, so the band may pass by other structures", "note": "A structure on the way lies below both polar states, so they're only metastable against it.", "anions'_mean_travel_against_the_cations_A": 0.458, "effective_charge_of_an_anion_over_that_travel_e": -1.95, "images": {"charge_switched_uC_per_cm2": [0.0, 1.4, 3.0, 4.4, 11.3, 20.6, 30.7, 39.0, 42.7, 46.2, 49.1, 51.5, 54.3, 58.6, 65.1, 73.0, 79.6], "energy_meV_per_formula_unit": [0.0, 4.8, 10.0, -1.3, -5.6, -8.8, -12.3, -7.7, 8.9, 34.7, 41.4, 51.0, 60.4, 66.5, 68.8, 64.5, 58.7], "largest_force_left_eV_per_A": 0.08}}, "top": {"r²SCAN+rVV10": {"a_b_c_A": [5.23, 5.144, 5.132], "volume_per_cation_site_A3": 34.52, "by_element": {"Ba": {"coordination": 6.8, "bond_A": 2.54, "bader_charge_e": 1.52}, "Hf": {"coordination": 6.4, "bond_A": 2.128, "bader_charge_e": 2.72}, "O": {"coordination": 3.2, "bond_A": 2.136, "bader_charge_e": -1.37}}, "mean_anion_shifts_from_fluorite_A": {"tetragonal_along_a": 0.264, "polar_along_c": -0.089, "antipolar_along_c": -0.075}}, "gap_eV": {"r²SCAN+rVV10": 3.76, "HSE06": 4.85}}}, "with the layers changing roles": {"motion": "The spacer layers turn polar as the polar ones turn into spacers. Halfway is the Pbcn structure, or the tetragonal one where the antipolar shift vanishes.", "barrier_meV_per_formula_unit": {"r²SCAN+rVV10": 71.8, "r²SCAN": 45.9, "HSE06": 39.3}, "HSE06_along_the_band": {"about": "The r²SCAN+rVV10 top is image 8, where the start is 0. HSE06 was run on each inner image whose r²SCAN+rVV10 energy over the start is positive and exceeds 80% of HSE06's at that top, and its highest counts as its top. Its own path wasn't relaxed.", "energy_by_image_meV_per_formula_unit": {"2": 20.7, "3": 26.5, "4": 22.8, "5": 17.5, "6": 23.0, "7": 31.9, "8": 39.3, "9": 38.4, "10": 26.4}}, "another_way": "In r²SCAN+rVV10 this band keeps an antipolar shift halfway, as the Pbcn structure does. A second band to the same state, begun by the tetragonal structure, has a barrier of 57.8 meV per formula unit. So this route's other values aren't for the lowest way to that state. It's also under the other routes' barriers to reversal.", "polarisation_uC_per_cm2": {"r²SCAN+rVV10": 42.8, "r²SCAN": 40.8, "PBEsol": 41.4, "LDA": 41.9}, "steepest_slope_as_a_field_there_and_back_MV_per_cm": {"r²SCAN+rVV10": [13.2, 11.9], "r²SCAN": [10.7, 9.7]}, "reversed_state's_energy_meV_per_formula_unit": {"r²SCAN+rVV10": 13.9, "r²SCAN": 7.5, "PBEsol": 8.1, "LDA": 11.3}, "no_field": "In PBEsol and LDA the band takes another way, or is too irregular for one.", "antipolar_shift_near_halfway_A": {"r²SCAN+rVV10": 0.28, "r²SCAN": 0.35, "PBEsol": 0.12, "LDA": 0.07}, "r²SCAN+rVV10": {"anions'_mean_travel_against_the_cations_A": 0.498, "effective_charge_of_an_anion_over_that_travel_e": -1.93, "images": {"charge_switched_uC_per_cm2": [0.0, 8.7, 18.1, 27.2, 34.1, 38.9, 41.7, 45.3, 48.3, 57.6, 68.1, 78.2, 85.7], "energy_meV_per_formula_unit": [0.0, 13.1, 39.1, 56.5, 62.6, 64.7, 66.8, 69.1, 71.8, 67.5, 47.9, 23.3, 13.9], "largest_force_left_eV_per_A": 0.07}}, "top": {"r²SCAN+rVV10": {"a_b_c_A": [5.404, 5.083, 5.215], "volume_per_cation_site_A3": 35.82, "by_element": {"Ba": {"coordination": 6.1, "bond_A": 2.558, "bader_charge_e": 1.54}, "Hf": {"coordination": 5.7, "bond_A": 2.088, "bader_charge_e": 2.71}, "O": {"coordination": 2.8, "bond_A": 2.095, "bader_charge_e": -1.36}}, "mean_anion_shifts_from_fluorite_A": {"tetragonal_along_a": 0.415, "polar_along_c": 0.0, "antipolar_along_c": 0.281}}, "gap_eV": {"r²SCAN+rVV10": 4.35, "HSE06": 5.43}}}, "across the cation planes": {"motion": "The threefold oxygens go on through a plane of cations, by the Pbcm structure. That moves charge the opposite way to the other two routes.", "barrier_meV_per_formula_unit": {"r²SCAN+rVV10": 101.8, "r²SCAN": 108.4, "PBEsol": 102.2, "LDA": 102.3, "HSE06": 116.5}, "polarisation_uC_per_cm2": {"r²SCAN+rVV10": 64.7, "r²SCAN": 66.2, "PBEsol": 65.3, "LDA": 64.9}, "steepest_slope_as_a_field_there_and_back_MV_per_cm": {"r²SCAN+rVV10": [18.7, 17.9], "r²SCAN": [19.4, 19.1], "PBEsol": [18.0, 18.5], "LDA": [18.0, 18.8]}, "reversed_state's_energy_meV_per_formula_unit": {"r²SCAN+rVV10": -63.8, "r²SCAN": -66.6, "PBEsol": -59.2, "LDA": -55.7}, "r²SCAN+rVV10": {"anions'_mean_travel_against_the_cations_A": 0.71, "effective_charge_of_an_anion_over_that_travel_e": -2.04, "images": {"charge_switched_uC_per_cm2": [0.0, 6.6, 14.0, 27.9, 42.8, 58.4, 80.9, 99.5, 114.5, 123.6, 129.3], "energy_meV_per_formula_unit": [0.0, 19.0, 39.4, 70.2, 94.8, 101.7, 84.7, 32.4, -23.5, -55.1, -63.8], "largest_force_left_eV_per_A": 0.07}}, "top": {"r²SCAN+rVV10": {"a_b_c_A": [5.326, 4.985, 5.107], "volume_per_cation_site_A3": 33.9, "by_element": {"Ba": {"coordination": 6.5, "bond_A": 2.578, "bader_charge_e": 1.52}, "Hf": {"coordination": 6.1, "bond_A": 2.113, "bader_charge_e": 2.7}, "O": {"coordination": 3.0, "bond_A": 2.111, "bader_charge_e": -1.36}}, "mean_anion_shifts_from_fluorite_A": {"tetragonal_along_a": 0.341, "polar_along_c": 0.595, "antipolar_along_c": 0.607}}, "gap_eV": {"r²SCAN+rVV10": 3.82, "HSE06": 4.89}}}}, "easiest_uniform_route": {"r²SCAN+rVV10": "with the layers changing roles", "r²SCAN": "with the layers changing roles", "note": "r²SCAN+rVV10 counts the second band with the layers changing roles. The other methods have only the first bands."}, "lowest_free_path_found": {"search": "PET-MAD relaxed 14 paths, towards 3 reversed states. The one that was kept, by its r²SCAN+rVV10 top, began as the route across the cation planes, taken by single rows of oxygen. It has 9 high summits in PET-MAD, of which r²SCAN+rVV10 refined 1. No path began from the second, lower band with the layers changing roles, which might have led to a lower one.", "barrier_meV_per_formula_unit": {"r²SCAN+rVV10": 4.1, "r²SCAN": 3.4, "PBEsol": 3.2, "LDA": 4.3, "HSE06": 3.3}, "r²SCAN+rVV10": {"barrier_eV_per_cell": 0.13, "barrier_over_the_lowest_uniform_one": 0.07, "rows_of_oxygen_at_the_top": {"under a fifth of the way": 8, "on their way": 0, "over four fifths of the way": 0}}, "top": {"r²SCAN+rVV10": {"a_b_c_A": [5.279, 5.057, 5.139], "volume_per_cation_site_A3": 34.3, "by_element": {"Ba": {"coordination": 6.7, "bond_A": 2.585, "bader_charge_e": 1.53}, "Hf": {"coordination": 6.4, "bond_A": 2.121, "bader_charge_e": 2.71}, "O": {"coordination": 3.1, "bond_A": 2.124, "bader_charge_e": -1.36}}, "mean_anion_shifts_from_fluorite_A": {"tetragonal_along_a": 0.331, "polar_along_c": 0.293, "antipolar_along_c": 0.304}}, "gap_eV": {"r²SCAN+rVV10": 3.7, "HSE06": 4.75}}}, "changes": {"from": "HfO2, stress-free", "the barrier to uniform reversal by the tetragonal structure, in meV per formula unit": {"r²SCAN+rVV10": -16.9, "r²SCAN": -20.0, "PBEsol": -24.5, "LDA": -22.6, "HSE06": -26.7, "methods_agree_on_the_sign": "yes"}, "the barrier to uniform reversal with the layers changing roles, in meV per formula unit": {"r²SCAN+rVV10": -21.0, "r²SCAN": -19.6, "HSE06": -12.7, "methods_agree_on_the_sign": "yes among these, but there is no value in PBEsol and LDA"}, "the barrier to uniform reversal across the cation planes, in meV per formula unit": {"r²SCAN+rVV10": -65.9, "r²SCAN": -73.6, "PBEsol": -68.3, "LDA": -63.9, "HSE06": -83.6, "methods_agree_on_the_sign": "yes"}, "the barrier on the lowest free path found, in meV per formula unit": {"r²SCAN+rVV10": -56.8, "r²SCAN": -62.0, "PBEsol": -56.8, "LDA": -55.4, "methods_agree_on_the_sign": "yes"}, "the polarisation that reverses by the tetragonal structure, in μC/cm²": {"r²SCAN+rVV10": -14.1, "r²SCAN": -14.1, "PBEsol": -14.9, "LDA": -16.7, "methods_agree_on_the_sign": "yes"}, "the polarisation that reverses across the cation planes, in μC/cm²": {"r²SCAN+rVV10": -3.5, "r²SCAN": -3.1, "PBEsol": -2.4, "LDA": -2.5, "methods_agree_on_the_sign": "yes"}}, "r²SCAN+rVV10_structure_at_the_top_by_the_tetragonal_structure": {"cell_A": [[10.459, 0.0, 0.0], [0.0, 10.288, 0.0], [0.0, 0.0, 10.265]], "fractional_positions": {"Ba": "0.9852 0.9871 0.0092; 0.2665 0.4928 0.2844; 0.4895 0.4906 0.5106", "Hf": "0.9926 0.0032 0.5295; 0.0084 0.2396 0.2809; 0.0128 0.2559 0.7872; 0.9997 0.5024 0.0351; 0.9889 0.4889 0.5168; 0.0013 0.7441 0.2829; 0.0195 0.7176 0.7761; 0.2405 0.9813 0.2569; 0.2649 0.0068 0.7799; 0.2410 0.2430 0.0330; 0.2257 0.2446 0.5339; 0.2642 0.4996 0.7866; 0.2465 0.7363 0.0334; 0.2165 0.7581 0.5504; 0.4922 0.0175 0.0203; 0.5061 0.9902 0.5240; 0.5120 0.2396 0.2622; 0.4952 0.2461 0.7564; 0.5111 0.5032 0.0118; 0.5221 0.7699 0.2550; 0.4962 0.7414 0.7610; 0.7599 0.0110 0.2777; 0.7602 0.0368 0.7631; 0.7409 0.2546 0.0293; 0.7456 0.2599 0.5159; 0.7543 0.5070 0.2691; 0.7657 0.5178 0.7736; 0.7496 0.7470 0.0292; 0.7505 0.7542 0.5250", "O": "0.1413 0.1232 0.1590; 0.1144 0.1145 0.3993; 0.1434 0.0988 0.6461; 0.1273 0.1306 0.8874; 0.0898 0.3581 0.1395; 0.1170 0.3622 0.4113; 0.0856 0.3580 0.6410; 0.1687 0.3681 0.8954; 0.1294 0.6218 0.1435; 0.1017 0.6339 0.4188; 0.1333 0.6054 0.6622; 0.1197 0.6119 0.9058; 0.1173 0.8574 0.1649; 0.1583 0.8734 0.4038; 0.0777 0.8531 0.6423; 0.1687 0.8547 0.8770; 0.3861 0.1257 0.1570; 0.3662 0.2709 0.3887; 0.3927 0.1244 0.6309; 0.3630 0.1394 0.8991; 0.3616 0.3817 0.0977; 0.3285 0.3618 0.6534; 0.4349 0.4078 0.8552; 0.3996 0.6539 0.1532; 0.3662 0.6446 0.6475; 0.3635 0.6349 0.9030; 0.3438 0.8970 0.1061; 0.4076 0.8997 0.3645; 0.3389 0.8900 0.6289; 0.4411 0.9028 0.8632; 0.6353 0.1128 0.1449; 0.5978 0.1221 0.3943; 0.6389 0.1090 0.6334; 0.6079 0.1355 0.8917; 0.5952 0.3601 0.1270; 0.6474 0.3647 0.3678; 0.6097 0.3433 0.6388; 0.6729 0.4019 0.9003; 0.6441 0.6131 0.1368; 0.6124 0.6460 0.3756; 0.6486 0.6268 0.6511; 0.6117 0.6536 0.8962; 0.5958 0.8660 0.1054; 0.6549 0.8841 0.3903; 0.5924 0.8573 0.6326; 0.7652 0.8955 0.8961; 0.8711 0.1516 0.1611; 0.8600 0.1201 0.4075; 0.8979 0.1469 0.6474; 0.8543 0.1670 0.8855; 0.8404 0.4016 0.1177; 0.8855 0.3728 0.3791; 0.8356 0.4042 0.6207; 0.9281 0.4162 0.8647; 0.8917 0.6326 0.1517; 0.8541 0.6205 0.4001; 0.8947 0.6426 0.6439; 0.8708 0.6526 0.8987; 0.8366 0.8682 0.1638; 0.9076 0.8745 0.3969; 0.8364 0.9064 0.6299"}}, "notes_on_the_results": {"doubts": ["Of two searches for the stress-free polar phase, before any neutral vacancy was added, the less distorted cell was kept, which lay 13% of the way to another phase or variant. The other, at 27%, was 37 meV per formula unit lower in r²SCAN+rVV10.", "On the route with the layers changing roles, in r²SCAN+rVV10, r²SCAN, PBEsol and LDA, an atom ends on another site than its own, as when it fills a vacancy. That hop is part of the route's energies and of the charge that it moves.", "In PBEsol the band with the layers changing roles settled on another way than in r²SCAN+rVV10, so its top (47.7 meV per formula unit) isn't counted as this route's barrier.", "In LDA the band with the layers changing roles settled on another way than in r²SCAN+rVV10, so its top (45.1 meV per formula unit) isn't counted as this route's barrier.", "On the route across the cation planes, in r²SCAN+rVV10, r²SCAN, PBEsol and LDA, an atom ends on another site than its own, as when it fills a vacancy. That hop is part of the route's energies and of the charge that it moves."]}, "run_times": ["tighter r²SCAN+rVV10 relaxations of the phases in our DFT code, 13 runs (93 atoms): 57 to 146 s each on 8 vCPUs (AMD EPYC, Intel Xeon).", "one route's r²SCAN+rVV10 relaxations and elastic bands in our DFT code, with starts and steps from PET-MAD, 3 runs (93 atoms): 1,256 to 2,171 s each on 4 vCPUs (AMD EPYC).", "a search for paths with PET-MAD, and its r²SCAN+rVV10 saddles in our DFT code (93 atoms): 1,181 s on 8 vCPUs (AMD EPYC).", "a search for paths with PET-MAD, and its r²SCAN+rVV10 saddles in our DFT code (93 atoms): 1,311 s on 16 vCPUs (AMD EPYC).", "r²SCAN+rVV10 single points in our DFT code, with a search for lower electronic states and Bader charges (93 atoms): 699 s on 16 vCPUs (AMD EPYC).", "the phases, bands and saddle relaxed again in r²SCAN, in our DFT code, with steps from PET-MAD (93 atoms): 2,816 s on 8 vCPUs (AMD EPYC).", "tighter r²SCAN relaxations of the phases in our DFT code (93 atoms): 1,407 s on 8 vCPUs (Intel Xeon).", "r²SCAN single points in our DFT code, with a search for lower electronic states (93 atoms): 733 s on 16 vCPUs (Intel Xeon).", "the phases, bands and saddle relaxed again in PBEsol, in our DFT code, with steps from PET-MAD (93 atoms): 3,325 s on 8 vCPUs (AMD EPYC).", "tighter PBEsol relaxations of the phases in our DFT code (93 atoms): 155 s on 8 vCPUs (AMD EPYC).", "PBEsol single points in our DFT code, with a search for lower electronic states (93 atoms): 136 s on 16 vCPUs (AMD EPYC).", "the phases, bands and saddle relaxed again in LDA, in our DFT code, with steps from PET-MAD (93 atoms): 3,458 s on 8 vCPUs (AMD EPYC).", "tighter LDA relaxations of the phases in our DFT code (93 atoms): 198 s on 8 vCPUs (Intel Xeon).", "LDA single points in our DFT code, with a search for lower electronic states (93 atoms): 114 s on 16 vCPUs (AMD EPYC).", "HSE06 single points in our DFT code, with a search for lower electronic states (93 atoms): 76 s on one H200.", "r²SCAN+rVV10 single points in our DFT code, with a search for lower electronic states and Berry phases (93 atoms): 1,989 s on 8 vCPUs (AMD EPYC).", "r²SCAN single points in our DFT code, with a search for lower electronic states and Berry phases (93 atoms): 1,066 s on 16 vCPUs (AMD EPYC).", "PBEsol single points in our DFT code, with a search for lower electronic states and Berry phases (93 atoms): 459 s on 16 vCPUs (AMD EPYC).", "LDA single points in our DFT code, with a search for lower electronic states and Berry phases (93 atoms): 538 s on 16 vCPUs (AMD EPYC).", "r²SCAN+rVV10 single points in our DFT code, with a search for lower electronic states, 2 runs (93 atoms): 224 to 229 s each on 8 vCPUs (AMD EPYC).", "one route's r²SCAN+rVV10 relaxations and elastic bands in our DFT code, with starts and steps from PET-MAD (93 atoms): 2,464 s on 8 vCPUs (Intel Xeon).", "r²SCAN+rVV10 single points in our DFT code, with a search for lower electronic states (93 atoms): 178 s on 16 vCPUs (AMD EPYC).", "HSE06 single points in our DFT code, with a search for lower electronic states, 2 runs (93 atoms): 15 to 81 s each on one H100."]}